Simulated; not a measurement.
{"formula": "KO2", "space_group": "I4/mmm", "property": "relaxed structure and ground state", "method": {"name": "revPBE+D3", "program": "dft", "in_general": "The crystal is relaxed with density functional theory in a plane-wave PAW code, using revPBE+D3, with spin. That is revPBE, a GGA functional, with the D3(BJ) correction for dispersion forces. DFT starts from a learned potential's guess (PET-MAD or PET-OMat) where that lies near the starting structure, and from the starting structure too where the guess goes far. A few collinear magnetic orders are tried wherever a moment survives, and the relaxation keeps the starting symmetry unless such an order lowers it. All this is at 0 K, for perfectly ordered crystals, without zero-point energy, spin–orbit coupling or a Hubbard U.", "caveats": ["The ground state's runs didn't search the filling of the open d or f shell, so a state of lower energy, perhaps with a gap, may have been missed."]}, "values": {"volume_Å3_per_atom": 17.77, "density_g_per_cm3": 2.21, "formation_energy_eV_per_atom": -0.909, "band_gap_eV": 0.0, "magnetic_order": "ferromagnetic", "net_spin_moment_μB_per_formula_unit": 1.0, "largest_atomic_spin_moment_μB": 0.32}, "structure": {"cell": {"a": 3.964, "c": 6.785}, "sites": [["K", "2a", 0, 0, 0], ["O", "4e", 0, 0, 0.4005]], "relaxed_in": "revPBE+D3", "starting_structure": "a measured one from the Crystallography Open Database", "before_relaxation": {"space_group": "I4/mmm", "cell": {"a": 4.033, "c": 6.699}, "sites": [["K", "2a", 0, 0, 0], ["O", "4e", 0, 0, 0.4045]]}}, "measured": ["Measured at an unlisted temperature: a = 4.033 Å and c = 6.699 Å (Abrahams and Kalnajs, Acta Crystallographica 8, 503, 1955; COD 2310803). The relaxed volume is 2.1% smaller. In the measured cell, the relaxed fractional coordinates put every atom within 0.03 Å of its measured place."], "notes_on_the_results": {"notes": ["Relaxed KO₂: space group I4/mmm, 3 atoms in the primitive cell, 17.77 Å³ per atom, 2.21 g/cm³", "Neighbours: K has 10 O (2 at 2.72 and 8 at 2.88 Å). O has 1 O at 1.35 Å and 5 K (1 at 2.72 and 4 at 2.88 Å). The shortest K–K distance is 3.96 Å.", "Formation energy: −0.909 eV per atom, from bcc K (space group Im-3m) and O₂ molecules.", "Magnetism: ferromagnetic, with a net moment of 1.00 μB per formula unit (μ₀M = 0.219 T). The moments within atomic spheres, whose radii are about 0.4 of each atom's shortest bond and so grow with it, are O 0.32 μB.", "This is the lowest state found from six collinear starts. On the structure relaxed from parallel spins, rougher runs with fewer k-points give the states these energies in meV per O, by the share of O–O pairs that are opposed: parallel, 0; 1/4 at 3.47 Å and half at 3.96 Å, +12.5; half at 3.47 Å and half at 3.96 Å, +18.4; half at 3.47 Å and all at 3.96 Å, +33. With each relaxed and with the full k-points, the best other state of short period lies 13.7 meV per O higher. An order that turns over less often, as with two layers up and two down, or unevenly, as with one spin in four, lies closer to parallel spins, at +11.2 meV per O with the full k-points, but isn't counted as the best other state. The list leaves out further states, from +42 up.", "Band gap (revPBE+D3): none, so it is a metal. The density of states at the Fermi level, averaged over about 0.1 eV, is 0.90 per eV per atom. Its spin polarisation is 100%, in favour of the minority spin. It is a half-metal: the majority spin has a gap of 4.92 eV, with the Fermi level 0.72 eV above the gap's lower edge. But its O₂ or O₃ groups have unpaired electrons, which revPBE+D3 spreads into a band. The superoxides of K, Rb and Cs are really insulators (Kováčik et al., 2012, arXiv:1206.1423), and this crystal may well be one too."]}, "run_times": {"this_calculation": ["revPBE+D3 single point, 9 runs: from 2 s (3 atoms, 300 k-points, light settings) to 18 s (12 atoms, 128 k-points, spin-polarised, light settings) on 4 vCPUs, summing to 43 s.", "revPBE+D3 single point, 2 runs (spin-polarised): 15 s (12 atoms, 1,152 k-points) and 18 s (6 atoms, 2,304 k-points) on 16 vCPUs.", "revPBE+D3 relaxation (3 atoms, 800 k-points, spin-polarised, 7 steps): 5 s on 4 vCPUs (AMD EPYC).", "revPBE+D3 relaxation, 4 runs (spin-polarised): from 5 s (3 atoms, 3,888 k-points, 3 steps) to 17 s (12 atoms, 1,152 k-points, 4 steps) on 16 vCPUs (AMD EPYC), summing to 43 s.", "revPBE+D3 single point with band energies, 3 runs (3 atoms, 4,608 k-points, spin-polarised): from 19 s (bands at 10 k-points) to 25 s (bands at 336 k-points) on 4 vCPUs (Intel Xeon), summing to 64 s.", "s-dftd3, D3 dispersion energies at several volumes (3 atoms): 2 s on 4 vCPUs (AMD EPYC).", "Together these used 28 vCPU-minutes."]}}